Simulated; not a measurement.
{"formula": "NaCoRhF6", "space_group": "P312", "property": "Bader charges", "method": {"name": "r²SCAN+U (U = 2.3 eV on Co), with Bader's analysis of the density", "program": "our DFT code", "known_error": "In our tests on over 100 crystals, our DFT code's and VASP's mean charges of an element differed by 0.01 e in the median, and by about 0.3 e at most, in perchlorates, where our DFT code's match a calculation with all the electrons."}, "notes": ["A Bader charge is not an oxidation state: in a salt it's usually smaller, and in an alloy it also counts how the atoms share the space.", "Our own script averages the atoms' charges, and gives any maximum of the density on a bond between two like atoms of a non-metal or metalloid to those atoms.", "The remaining notes are on the crystal's structure and ground state.", "In our tests on five chlorides and bromides, the gap in r²SCAN with a U was up to 1.5 eV too narrow. We have tested no fluoride, whose gap may be several eV too narrow.", "r²SCAN+U can choose the wrong magnetic order, or give one to a crystal that really has none."], "caution": "The crystal's structure or ground state is in some doubt; see the notes after the results.", "structure": {"cell": {"a": 5.315, "c": 4.764}, "sites": [["Na", "1a", 0, 0, 0], ["Co", "1d", "1/3", "2/3", 0.5], ["Rh", "1f", "2/3", "1/3", 0.5], ["F", "6l", 0.3562, 0.0089, 0.7201]], "relaxed_in": "r²SCAN+U (U = 2.3 eV on Co)", "starting_structure": "a calculated one from the Alexandria database"}, "values": {"mean_charges_e": {"Na": 0.92, "Co": 1.55, "Rh": 1.66, "F": -0.69}, "mean_basin_volumes_Å3": {"Na": 8.2, "Co": 9.4, "Rh": 12.2, "F": 14.5}}, "ground_state": {"method": "r²SCAN+U", "program": "our DFT code", "energy_above_hull_meV_per_atom": 5, "magnetic_order": "ferromagnetic", "kind_of_order_is_decided_in_this_method": false}, "notes_on_the_results": {"notes": ["The remaining notes are on the crystal's structure and ground state.", "The magnetic order is undecided, since the lowest states are too close to rank with confidence."]}, "run_times": {"this_property": ["Our DFT code, r²SCAN+U single point with Bader charges (9 atoms, 392 k-points, spin-polarised): 55 s on 4 vCPUs (Intel Xeon)."]}}